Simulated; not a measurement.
{"formula": "SrInF5", "space_group": "C2/c", "property": "Seebeck coefficient against doping and temperature", "of": {"carriers": "holes"}, "method": {"name": "Boltzmann equation at a constant relaxation time, on r²SCAN's bands with spin–orbit coupling", "program": "The DFT code and BoltzTraP2 26.3.1", "known_error": "In our only tests with gaps over 1 eV in r²SCAN, on three oxides and TiCoSb, whose gaps reach 2.2 eV, it fell short of all 14 measured coefficients, typically by a third."}, "notes": ["BoltzTraP2 interpolated the bands from 109 k-points that symmetry leaves distinct, and misses further points near the edges by about 3 meV.", "Each mass is that of one parabolic band with as many holes and the same conductivity or Seebeck coefficient.", "The values without an axis are for grains of all orientations side by side. In so low a symmetry the axes are the conductivity's principal ones, which are found anew at each doping and temperature.", "While one sign of carrier conducts, the coefficient depends on how the relaxation time changes with energy, and not on its length. The second set of values has scattering in proportion to the density of states, which in doped crystals missed measurements by more, nearly always falling short, and sometimes had the wrong sign.", "Doping only moves the Fermi level in the static crystal's bands, which is crude at 10²¹ per cm³. Phonon drag and polarons are left out, and whether the crystal can be so doped or so heated isn't calculated.", "The remaining notes are on the crystal's structure and ground state.", "The gap of a halide in r²SCAN is typically 25 to 35% too narrow, by our tests."], "caution": "Some of these results are doubtful; see the notes after them.", "structure": {"cell": {"a": 9.679, "b": 6.948, "c": 8.185, "beta": 115.09}, "sites": [["Sr", "4e", 0, 0.4575, 0.25], ["In", "4a", 0, 0, 0], ["F", "4e", 0, 0.0839, 0.25], ["F", "8f", 0.0089, 0.2977, 0.9716], ["F", "8f", 0.2307, 0.0175, 0.6183]], "relaxed_in": "r²SCAN", "starting_structure": "a calculated one from the Alexandria database"}, "values": {"net_doping_per_cm3": [1e+18, 1e+19, 1e+20, 1e+21], "seebeck_coefficient_microvolt_per_K": {"300 K": [810, 612, 414, 224], "600 K": [877, 679, 481, 283], "900 K": [910, 712, 514, 316]}, "seebeck_coefficient_with_scattering_by_density_of_states_microvolt_per_K": {"300 K": [730, 532, 336, 157], "600 K": [836, 638, 440, 246], "900 K": [888, 690, 491, 295]}, "seebeck_coefficient_by_axis_microvolt_per_K": {"best conducting": {"300 K": [813, 615, 418, 225], "600 K": [873, 675, 477, 278], "900 K": [906, 708, 510, 311]}, "second": {"300 K": [809, 611, 413, 224], "600 K": [883, 684, 486, 289], "900 K": [913, 715, 516, 318]}, "third": {"300 K": [795, 596, 399, 212], "600 K": [886, 687, 489, 293], "900 K": [927, 729, 531, 333]}}, "conductivity_over_relaxation_time_1e18_per_ohm_m_s": {"300 K": [0.0019, 0.019, 0.19, 1.8], "600 K": [0.0012, 0.012, 0.12, 1.2], "900 K": [0.00091, 0.0091, 0.09, 0.88]}, "conductivity_over_relaxation_time_by_axis_1e18_per_ohm_m_s": {"best conducting": {"300 K": [0.0035, 0.035, 0.34, 3.2], "600 K": [0.0022, 0.022, 0.22, 2.1], "900 K": [0.0016, 0.016, 0.16, 1.5]}, "second": {"300 K": [0.0017, 0.017, 0.17, 1.5], "600 K": [0.0011, 0.011, 0.11, 1.1], "900 K": [0.00083, 0.0083, 0.083, 0.81]}, "third": {"300 K": [0.00061, 0.0061, 0.06, 0.53], "600 K": [0.00038, 0.0038, 0.038, 0.37], "900 K": [0.0003, 0.003, 0.03, 0.29]}}, "fermi_level_below_the_valence_band_top_eV": {"300 K": [-0.18, -0.12, -0.06, 0.0], "600 K": [-0.43, -0.31, -0.19, -0.07], "900 K": [-0.69, -0.51, -0.33, -0.15]}, "conductivity_mass_in_electron_masses": {"300 K": [15, 15, 15, 16], "600 K": [23, 23, 23, 24], "900 K": [31, 31, 31, 32]}, "seebeck_mass_in_electron_masses": {"300 K": [12, 12, 12, 12], "600 K": [9.8, 9.8, 9.8, 9.6], "900 K": [8.4, 8.4, 8.4, 8.3]}, "highest_power_factor_over_relaxation_time_1e10_W_per_m_K2_s": {"300 K": 8.8, "600 K": 9.6, "900 K": 8.8}, "doping_at_that_power_factor_per_cm3": {"300 K": 1e+21, "600 K": 1e+21, "900 K": 1e+21}, "seebeck_coefficient_at_that_power_factor_microvolt_per_K": {"300 K": 224, "600 K": 283, "900 K": 316}, "gap_of_these_bands_eV": 5.99}, "ground_state": {"method": "r²SCAN", "program": "dft", "energy_above_hull_meV_per_atom": 47, "magnetic_order": "none"}, "notes_on_the_results": {"notes": ["The holes are so heavy that they may hop rather than move in bands, which the calculation assumes.", "The bands have a gap of 5.99 eV, against a gap of 5.99 eV without spin–orbit coupling.", "Within 0.3 eV of their top, the valence bands have maxima at Γ (one valley), at the zone-boundary point k = (0.5, 0.5, 0) (2 valleys, 0.03 eV lower), at the zone-boundary point k = (0, 0, 0.5) (one valley, 0.05 eV lower), at the zone-boundary point k = (0.5, 0.5, 0) (2 valleys, 0.08 eV lower) and further off at other points. Here k is in the reciprocal axes of the conventional cell. Valleys with a barrier of under 15 meV between them count as one.", "The highest power factor is sought among the dopings of 10¹⁷ to 10²¹ per cm³ that give the coefficient the carriers' own sign, and leave the Fermi level within 0.5 eV of the gap. At 300, 600 and 900 K it is still rising at one of those limits."]}, "run_times": {"this_property": ["r²SCAN+SOC single point with band energies, 3 runs (14 atoms, 45 k-points): from 9 s (bands at 5 k-points) to 28 s (bands at 81 k-points) on 16 vCPUs (AMD EPYC), summing to 56 s.", "BoltzTraP2, band interpolation and Boltzmann transport (14 atoms, 21 bands, 109 irreducible k-points): 11 s on 4 vCPUs (AMD EPYC).", "BoltzTraP2, band interpolation and search for valleys (14 atoms, 21 bands, 109 irreducible k-points): 4 s on 4 vCPUs (AMD EPYC).", "Together these used 16 vCPU-minutes."]}}